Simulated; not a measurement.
{"formula": "La2Ni4AgAs3", "space_group": "P-4m2", "property": "optical response and colour of a metal", "method": {"name": "r²SCAN", "program": "our DFT code", "known_error": "In our tests on 21 metals, its reflectance near 633 nm missed the measured one by 4 percentage points in the median, but by 19 to 28 in copper, TiN and AuAl₂, and in an earlier test by 38 in VN."}, "notes": ["The spectrum is that of independent particles, without local fields or spin–orbit coupling. The free electrons' damping isn't calculated, but taken as 0.1 eV. The transitions between bands are smeared by 0.1 eV, and their lifetimes, which would smooth peaks and dips, are left out.", "A reflectance is a flat surface's at normal incidence, and the colour is that of its mirror reflection in daylight. They and ε are means over polarisations. The film is free-standing and has that mean ε, and the sunlight is AM1.5G. The sphere is far smaller than the wavelength, and a value for a range is a mean over photon energy.", "r²SCAN misplaces the f levels of La, so the transitions from or to them are unreliable.", "The lowest plasmon is taken as the first energy at which ε₁ rises through zero with an ε₂ under 2, or under 5 if that zero is sharp. The strongest peak of energy loss can lie far higher. Over 8 eV ε₁ often grazes zero, so the plasmon can be many eV wide, and another zero could have counted. Its energy hasn't been tested against measurement."], "values": {"unscreened_plasma_energy_of_free_electrons_eV": 3.25, "least_unscreened_plasma_energy_over_polarisations_eV": 1.89, "polarisation_of_plasmon_and_onset": "across c", "lowest_plasmon_eV": 14.19, "interband_onset_eV": null, "reflectance_percent": {"450 nm": 44, "550 nm": 44, "633 nm": 47, "650 nm": 47}, "permittivity_at_633_nm": {"ε1": 2.9, "ε2": 17}, "interband_ε2": {"0.5 eV": 65, "0.75 eV": 26, "1 eV": 21, "1.25 eV": 21, "1.5 eV": 18, "2 eV": 16, "3 eV": 9.9, "5 eV": 7.6}, "colour_CIELAB": {"L*": 73, "a*": 0, "b*": 2, "C*": 2}, "sunlight_absorbed_by_an_opaque_piece_percent": 49, "daylight_through_a_10_nm_film_percent": 30, "width_of_hyperbolic_range_eV": 0.0, "absorption_of_a_small_sphere_in_water_um2_per_um3": {"400 to 700 nm": 18, "700 to 1350 nm": 6.8}, "mean_interband_ε2_from_800_to_2500_nm": 26}, "structure": {"cell": {"a": 4.225, "c": 9.671}, "sites": [["La", "2g", 0, 0.5, 0.24], ["Ni", "1a", 0, 0, 0], ["Ni", "1b", 0.5, 0.5, 0], ["Ni", "2g", 0, 0.5, 0.6317], ["Ag", "1c", 0.5, 0.5, 0.5], ["As", "1d", 0, 0, 0.5], ["As", "2g", 0, 0.5, 0.8743]], "relaxed_in": "r²SCAN", "starting_structure": "a guess, made by putting other elements into a known structure and scaling its cell"}, "ground_state": {"method": "r²SCAN", "program": "our DFT code", "energy_above_hull_meV_per_atom": 78, "magnetic_order": "none"}, "repeats": [{"of": "a metal's optical spectrum", "report": ["Where the record gives no value, any figure that this repeat has for it isn't a value either.", "Optical spectrum by independent particles, in VASP with r²SCAN, on the structure that r²SCAN relaxed in our DFT code, without local fields or spin–orbit coupling. It takes from our DFT code what the highest bands add to ε₁. The free electrons' damping isn't calculated, but taken as 0.1 eV. VASP smears the transitions by 0.25 eV, against 0.1 in our DFT code, so more of the lowest ones' absorption can show at 0.5 eV.", "The free electrons' plasma energy is 3.29 eV (3.8 across c and 2.0 along c). The plasmon is given for light polarised across c, where the crystal conducts best. That polarisation's ε₁ first rises through zero at 0.97 eV, but with an ε₂ of 21 that is too damped to count as a plasmon. The lowest zero that is sharp, or has little loss, is the plasmon at 14.25 eV.", "The transitions between bands give a mean ε₂ of 50 at 0.5 eV, 23 at 1 eV, 16 at 2 eV, 10 at 3 eV and 7.7 at 5 eV. For light polarised across c, their ε₂ is already over 1 at 0.3 eV, the lowest energy that is looked at, so no onset is given. A clear window, in which it stays under 1 just above the plasmon, is looked for only where the plasmon lies under 5 eV.", "At 633 nm (1.96 eV) the mean ε is 2.8 + 16i, which carries no surface plasmon at this wavelength, so that the quality −ε₁/ε₂ counts as 0, and a flat surface reflects 47%, as a mean over polarisations. By axis it reflects 49% across c and 44% along c, a contrast of 5 points.", "It reflects 43% at 450 nm, 46% at 550 nm and 48% at 650 nm. In daylight that is a lightness L* of 74, with a* = 0 (red is positive and green negative) and b* = 3 (yellow is positive and blue negative), for a chroma of 3.", "An opaque piece absorbs 49% of sunlight (AM1.5G), and a free film 10 nm thick, with its ε averaged over directions, would pass 30% of daylight.", "A sphere of it in water, far smaller than the wavelength, has a cross-section for absorption, in μm² for each μm³, of 18 from 400 to 700 nm and 6.6 from 700 to 1350 nm, as means over photon energy. It has no strong, clear peak between 0.5 and 5 eV, but rises to 52 by 5 eV. The sphere's plasmon needs ε₁ near −3.5 and a small ε₂.", "From 800 to 2500 nm the transitions between bands give a mean ε₂ of 27. Within that range their ε₂ is 50 at 0.5 eV, 31 at 0.75 eV, 23 at 1 eV, 21 at 1.25 eV and 19 at 1.5 eV.", "From 0.98 eV to 1.87 eV, ε₁ is negative for one polarisation and positive for another, and that is the widest of several such stretches. But to count as hyperbolic it has to be larger in size than ε₂ in both, and no such range is 0.05 eV wide. Within that stretch it comes nearest at 1.58 eV, where ε is 5.4 + 18i across c and −3.4 + 18i along c.", "These values are from the mean of the spectra on several k-meshes, whose plasma energies are 3.3, 3.3 and 3.3 eV."]}], "notes_on_the_results": {"notes": ["The free electrons' plasma energy is 3.25 eV (3.8 across c and 1.9 along c). The plasmon is given for light polarised across c, where the crystal conducts best. That polarisation's ε₁ first rises through zero at 1.00 eV, but with an ε₂ of 19 that is too damped to count as a plasmon. The lowest zero that is sharp, or has little loss, is the plasmon at 14.19 eV.", "Up to 8 eV, the mean ε₂ of the transitions between bands has local peaks of 11 at 4.1 eV and 9.3 at 6.0 eV. For light polarised across c, the ε₂ of the transitions between bands is already over 1 at 0.3 eV, the lowest energy that is looked at, so no onset is given. A clear window, in which it stays under 1 just above the plasmon, is looked for only where the plasmon lies under 5 eV.", "At 633 nm, by axis, ε is 3.2 + 19i across c and 2.2 + 11i along c. Depending on the polarisation, it reflects 51% across c and 40% along c, a contrast of 10 points by the unrounded values.", "The absorption of a small sphere of it in water has no strong, clear peak between 0.5 and 5 eV, but rises to 54 μm² per μm³ by 5 eV. The sphere's plasmon needs ε₁ near −3.5 and a small ε₂.", "From 1.01 eV to 1.85 eV, ε₁ is negative for one polarisation and positive for another, and that is the widest of several such stretches. But to count as hyperbolic it has to be larger in size than ε₂ in both, and no such range is 0.05 eV wide. Within that stretch it comes nearest at 1.61 eV, where ε is 5.2 + 17i across c and −4.6 + 15i along c."]}, "run_times": {"this_property": ["Our DFT code, r²SCAN single point with independent-particle optics (10 atoms, 384 k-points, 192-point k-mesh for the optics, 177 bands, k·p interpolation between the k-points): 2.4 min on 4 vCPUs (Intel Xeon)."]}}